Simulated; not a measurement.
{"formula": "BaSrHf2O6", "space_group": "I-42m", "property": "band gap", "method": {"name": "HSE06, without phonons or spin–orbit coupling, but for the values that name the coupling", "program": "dft"}, "notes": ["The change that spin–orbit coupling makes to the gap is from HSE06 made self-consistent with it.", "Coordinates of k are in the reciprocal axes of the conventional cell."], "values": {"band_gap_eV": 5.5, "gap_type": "direct", "valence_top_at": "Γ", "conduction_bottom_at": "Γ", "least_direct_gap_eV": 5.5, "band_gap_with_spin_orbit_eV": 5.43, "least_direct_gap_with_spin_orbit_eV": 5.43}, "structure": {"cell": {"a": 5.824, "c": 8.34}, "sites": [["Ba", "2a", 0, 0, 0], ["Sr", "2b", 0, 0, 0.5], ["Hf", "4d", 0, 0.5, 0.25], ["O", "4c", 0, 0.5, 0], ["O", "8i", 0.212, 0.212, 0.2595]], "relaxed_in": "r²SCAN", "starting_structure": "a calculated one from the Alexandria database"}, "ground_state": {"method": "r²SCAN", "program": "dft", "energy_above_hull_meV_per_atom": 14, "band_gap_eV": 4.5, "band_gap_with_spin_orbit_eV": 4.4, "magnetic_order": "none"}, "notes_on_the_results": {"notes": ["The valence bands are as high at a point near k = (0.29, 0.29, 0), to within 0.01 eV."], "on_the_method": {"known_error": "In our tests on crystals other than halides to which it gave 4 to 6 eV, HSE06 missed 14 measured band gaps by 0.4 eV on average, nearly always too narrow, and 28 edges of absorption by as much, either way."}}, "run_times": {"this_property": ["HSE06 single point with band energies, 2 runs (10 atoms): 14 s (3×3×3 k-mesh, bands at 1 k-point) and 29 s (75 k-points, bands at 6 k-points) on 16 vCPUs (AMD EPYC).", "HSE06+SOC single point with band energies (10 atoms, 3×3×3 k-mesh, bands at 1 k-point): 1.7 min on 16 vCPUs (AMD EPYC).", "Together these used 38 vCPU-minutes."]}}